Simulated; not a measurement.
{"formula": "AgCuS", "space_group": "Cmcm", "property": "point defect", "of": {"defect": "S vacancy"}, "method": {"name": "r²SCAN supercell at one k-point, searched from several starting structures in PBEsol, corrected for its size, and set against HSE06's band edges", "program": "VASP 6.6.1, with our DFT code for the band edges and the permittivity, and pydefect 0.10.1 for the correction", "known_error": "Seven anion vacancies' levels were 0.6 eV from measured ones on average; formation energies were 0.5 eV off for Schottky and Frenkel pairs, nearly all in halides, and a like calculation of neutral oxygen vacancies was 0.8 eV off."}, "notes": ["Charges from +2 to −4 were calculated, in a supercell of 48 atoms whose images lie 10.4 Å apart. There, at one mean-value k-point, away from Γ, VASP relaxed 15 defect structures with PBEsol, and then, with r²SCAN, the best at each charge that the defect held. A relaxation stops, often at its first step in the second functional, once it is predicted to gain under 4 meV more in the first or 8 meV in the second, and that gain is counted. One that runs out of steps may have up to 50 meV left. The size correction (after Kumagai and Oba) uses a static permittivity of 11.0 to 13.0 by axis, from our DFT code's perturbation theory with r²SCAN. That functional gives this crystal a direct gap of only 0.43 eV, so the permittivity is a rough one, from a coarse k-mesh that avoids the points of high symmetry.", "Only the nearest neighbours are listed, so longer bonds may be left out.", "The remaining notes are on the crystal's structure and ground state.", "r²SCAN puts Cu's and Ag's filled d levels too high, so such a compound's gap is typically 0.6 to 1.1 eV too narrow, and can close."], "caution": "Some of these results are doubtful; see the notes after them.", "structure": {"cell": {"a": 3.93, "b": 6.767, "c": 8.273}, "sites": [["Ag", "4a", 0, 0, 0], ["Cu", "4c", 0, 0.4708, 0.25], ["S", "4c", 0, 0.8072, 0.25]], "relaxed_in": "r²SCAN", "starting_structure": "a measured one from the Crystallography Open Database"}, "values": {"stable_charges": null, "transition_levels": null, "formation_energy_with_fermi_level_at_valence_band_top_eV": null, "formation_energy_with_fermi_level_in_mid_gap_eV": null}, "ground_state": {"method": "r²SCAN", "program": "our DFT code", "energy_above_hull_meV_per_atom": 17, "magnetic_order": "none"}, "notes_on_the_results": {"notes": ["The band edges are HSE06's, by our DFT code, 1.0 eV apart. Aligned by the mean electrostatic potential, HSE06's valence-band top lies 0.65 eV below r²SCAN's, and its conduction-band bottom 0.04 eV below r²SCAN's, whose gap is 0.42 eV with the supercell's settings. Unless it is said below, a deep level stays put while those edges move, so its depth changes by that edge's shift.", "The defect's levels aren't settled, since at a charge of +2 the whole cell rearranged. Started from the same rearrangement, the perfect supercell gains nothing that matters in PBEsol, so the rearrangement is the defect's own, and reaches too far for this cell.", "The study goes on without counting those runs of the defect, so none of the numbers below is settled. That leaves no calculated state at a charge of +2, though one there may be stable. It may lie far lower, so any formation energy below may be far too high, and any charge beyond those that were calculated is a guess. As the Fermi level rises through the gap, the defect's charge goes from 0 to −2. (0/−2) isn't settled: at a charge of 0, a further hole may well be held like the one before it, but this method can't show by how much. It isn't known whether the defect can turn positive.", "At a charge of −1, with one unpaired electron, one Cu atom nearby moves 1.3 Å towards the site, and then has 2 Cu at 2.52 Å, 6 Ag at 2.63 to 2.69 Å and 2 S at 2.82 to 2.84 Å. At a charge of −2, one Cu atom nearby moves 1.5 Å towards the site, and then has 2 Cu at 2.44 Å and 6 Ag at 2.58 to 2.65 Å.", "Formation energy, not settled: 1.84 eV with the Fermi level in mid-gap (2.81 eV or less at the valence-band top and 0.82 eV at the conduction-band bottom), under the conditions of growth that favour the defect most, with a chemical potential, counted from the element at 0 K, of −0.42 eV for S, in equilibrium with solid Cu₃S₂ (structure by analogy) and solid CuS from our own calculations. Under the conditions that favour it least, it costs 0.05 eV more. These energies put the crystal 17 meV per atom above its competing phases of other formulas, which is within the functional's error, so it is taken as level with them, which narrows the chemical potentials' range or fixes them.", "At a charge of +2 at least one starting structure didn't settle, or rearranged the whole cell, and is left out.", "These further numbers aren't settled. By r²SCAN's own states, at 0, −1, −2, −3 and −4, (0/−1) lies 0.19 eV inside the valence band. A carrier in a wide orbital is counted from its band edge there, and moves with it from r²SCAN to HSE06. The energy of so spread a hole depends on the cell. At its one k-point, the perfect crystal's highest filled level lies 0.50 eV below the valence-band top.", "Another form of this crystal is 1 meV per atom lower, so this one may be unstable to a distortion that this supercell can't hold.", "The remaining notes are on the crystal's structure and ground state.", "The crystal's relaxation began in space group Cmc2_1 with 6 atoms in the primitive cell, and ended within 0.03 Å of the higher symmetry of space group Cmcm."]}, "run_times": {"this_property": ["Our DFT code, r²SCAN single point, 2 runs (6 atoms): 13 s (108 k-points) and 27 s (384 k-points) on 4 vCPUs (Intel Xeon).", "Our DFT code, HSE06 single point with band energies (6 atoms, 144 k-points, bands at 4 k-points): 51 s on 16 vCPUs (Intel Xeon).", "Our DFT code, r²SCAN single point with band energies (6 atoms, 180 k-points, bands at 4 k-points): 16 s on 4 vCPUs (Intel Xeon).", "Our DFT code, r²SCAN DFPT permittivity and Born charges with their ground state (6 atoms, 108 k-points): 10 min on 4 vCPUs (Intel Xeon).", "Our DFT code, r²SCAN DFPT Γ-point phonons with their ground state (6 atoms, 108 k-points): 4.6 min on 16 vCPUs (Intel Xeon).", "pydefect, finite-size charge corrections, 17 runs: 1 to 5 s each on 4 vCPUs, summing to 46 s.", "Its runs, timed or not, include those on the perfect crystal, and any on an element, but not those behind its hull of competing phases."]}}